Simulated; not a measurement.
{"formula": "HfMn6Ge6", "space_group": "P6/mmm", "property": "dilute substitutional solute", "of": {"solute": "As"}, "method": {"name": "r²SCAN supercell, relaxed in a fixed cell and corrected for its strain", "program": "dft", "known_error": "In pure non-magnetic metals, plain r²SCAN missed 22 measured heats of solution by 0.13 eV on average and up to 0.5, 32 changes of volume by 0.6 Å³ and up to 3.8, with transition metals' the worst, and 18 bindings with a vacancy by 0.07 eV and up to 0.2, and all three heats at saturation were 0.3 to 0.7 eV too high; no compound was checked; no magnet was checked in this functional."}, "notes": ["One atom of As took the place of one of Ge or Hf or Mn in an antiferromagnetic supercell of 104 atoms that repeats every 10.2 Å, and the atoms were relaxed in the fixed cell. Each of five unlike sites was calculated.", "An element's sites are numbered in the order in which the structure lists them.", "The values leave out spin–orbit coupling.", "The remaining notes are on the crystal's structure and ground state.", "r²SCAN can give a metal moments that are too large, or that the real one lacks, and can choose the wrong order."], "caution": "Some of these results are doubtful; see the notes after them.", "structure": {"cell": {"a": 5.092, "c": 8.13}, "sites": [["Hf", "1a", 0, 0, 0], ["Mn", "6i", 0.5, 0, 0.2492], ["Ge", "2c", "1/3", "2/3", 0], ["Ge", "2d", "1/3", "2/3", 0.5], ["Ge", "2e", 0, 0, 0.3387]], "relaxed_in": "r²SCAN", "starting_structure": "a calculated one from the Materials Project"}, "values": {"replaces": "Ge", "site": ["Ge", "2e", 0, 0, 0.3387], "heat_of_solution_from_its_element_eV": -0.16, "chemical_potential_of_the_replaced_atom_for_that_heat_from_its_element_eV": 0.0, "heat_of_solution_at_saturation_eV": 0.56, "change_of_volume_Å3_per_solute_atom": 1.5, "solute_moment_μB": 0.1}, "ground_state": {"method": "r²SCAN", "program": "dft", "energy_above_hull_meV_per_atom": 6, "magnetic_order": "antiferromagnetic"}, "notes_on_the_results": {"notes": ["Its heat of solution on Ge3 is −0.16 eV, counted from black As (space group Cmce, not its usual form), so dissolving it gives off heat. That is for the growth of the host that favours the solute most, with a chemical potential, counted from the element at 0 K, of 0.00 eV for Ge, in equilibrium with elemental Ge. The heat would be −0.01 eV on Ge1, 0.03 eV on Ge2, 2.12 eV on Hf and 2.46 eV on Mn, in the growth that favours each. At saturation the heat on Ge3 is 0.56 eV, with chemical potentials, counted from the elements at 0 K, of −0.72 eV for As and 0.00 eV for Ge, in equilibrium with elemental Ge, solid HfMnGe from the Materials Project and solid HfMnAs₂ from our own calculations. That heat depends on how stable solid HfMnAs₂ really is, for which only a predicted structure was used. The higher the heat at saturation, the less dissolves.", "With the As on Ge3, relaxing moves the nearest atoms: 1 Ge by 0.06 Å outwards; 6 Mn by under 0.01 Å; 1 Hf by 0.02 Å outwards. The As ends 0.06 Å off the site, and as nearest neighbours has 6 Mn at 2.63 Å, 1 Hf at 2.71 Å and 1 Ge at 2.74 Å. By the cell's stress and the host's bulk modulus, each atom of As would swell the crystal by 1.5 Å³, or 11% of a mean atom's volume. The As has a moment of 0.15 μB. A real solute's may fluctuate or be screened, which this calculation can't show, and its size and heat depend on it. The cell has a net moment of 0.33 μB, against the solute's.", "On Ge1 the As would change the volume by +0.7 Å³, has next to no moment, and has 6 Mn at 2.49 Å, 3 Hf at 2.92 Å and 3 Ge at 2.99 Å. On Ge2 it would change the volume by +1.4 Å³, has a moment of 0.12 μB, and has 6 Mn at 2.50 Å and 3 Ge at 3.00 Å. On Hf it would change the volume by +6.8 Å³, ends 0.64 Å off the site, has next to no moment, and has 5 Ge at 2.57 to 2.93 Å and 4 Mn at 2.77 to 2.95 Å. On Mn it would change the volume by +11.8 Å³, has next to no moment, and has 4 Mn at 2.49 Å and 6 Ge at 2.64 to 2.82 Å.", "No site between the atoms was calculated. Each cell was relaxed again after the As had been pushed 0.3 Å off its place, so that no symmetry could hold it. That lowered the cell's energy by 0.24 eV for the lone As on Hf, and the results above are for that form. A lower form may still have been missed. Zero-point motion and the entropy of vibrations are left out."]}, "run_times": {"this_property": ["Choice of a supercell: 2 s on 16 vCPUs (AMD EPYC).", "r²SCAN single point (26 atoms, 576 k-points, spin-polarised): 2.2 min on 4 vCPUs (AMD EPYC 9R45).", "r²SCAN single point, 6 runs (spin-polarised): from 61 s (26 atoms, 576 k-points) to 7.7 min (104 atoms, 144 k-points) on 16 vCPUs (AMD EPYC), summing to 32 min.", "r²SCAN single point, 2 runs (104 atoms, 144 k-points, spin-polarised): 11 to 31 min each on 32 vCPUs (Intel Xeon).", "r²SCAN relaxation in a fixed cell, 16 runs (104 atoms, 18 k-points, spin-polarised): from 2.1 min (3 steps) to 14 min (6 steps) on 16 vCPUs (AMD EPYC), summing to 98 min.", "Together these used 57 vCPU-hours.", "Its runs, timed or not, include those on the perfect crystal, but not any shared ones behind its elements' energies and its competing phases."]}}